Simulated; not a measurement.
{"film": "amorphous InGaZnO₄", "gas": "He", "method": "Plane-wave PAW DFT in VASP 6.6.1, at Γ, in fixed periodic cells with one neutral molecule or atom of the gas. The learned potential PET-MAD-S 1.6, with D3, proposed the sites and paths, and chose the optimiser's steps. Any structure here was then relaxed on r²SCAN+rVV10's own forces, with a cutoff of 400 eV and VASP's standard PAW datasets for most non-metals. Those settings also gave the vibrations, and leave multiple bonds such as N₂'s about 1% too long. Energies are single points at those structures, with more accurate datasets and a cutoff of 600 eV, in r²SCAN+rVV10, rev-vdW-DF2, PBE0-D3(BJ) and r²SCAN. The last lacks long-range dispersion, and any of them may prefer another site or path than the first's. Spin is assumed to be absent. Energies have no zero-point or thermal term, unless they say so.", "cells": "The film is modelled by 6 periodic cells, with no surface, which were chosen from 8 for a low energy and a wide gap. First the learned potential PET-MAD-S 1.6 quenched them from the melt at a median of about 60 K/ps, with springs to keep hot anions from pairing. r²SCAN, in an earlier build of our DFT code, then aged each by keeping whichever of over 100 local disturbances lowered it, and r²SCAN+rVV10 relaxed it to zero stress. This case tried 5 of them, with their atoms relaxed again in VASP.", "check_against_measurements": "This case has no verdict of its own. r²SCAN+rVV10's medians, with zero-point energy, were compared with measurements by marks that were set beforehand. Plain, melt-quenched amorphous SiO₂ passes, against silica glass. For He, Ne, H₂, O₂, Ar and N₂ the barriers to diffusion are off by 0.11 eV (14%) on average, and the permeabilities, at 200 to 1,000 °C, by a factor of 5. With Kr too, the permeabilities' activation energies are off by 0.16 eV (19%). Ar's barriers are too high, and O₂'s and N₂'s too low. SiO₂ of ordinary density that was built by bond switching is too open: its permeabilities are about 30 times too high, and their activation energies just miss their mark of 25%. A looser set of four barriers to diffusion, whose real films may differ from these cells, is off by 44%, and misses its mark of 35%. He's in amorphous ZrSiO₄ is within 1%, and water's is too low by under 10% in SiO₂ and by about a quarter in porous SiCOH, but H₂'s in hydrogenated carbon is six times too high. Against membranes that probably have pores or defects, with no mark, the activation energies of He and H₂ in SiC:H are six to eight times too high, and in the most methylated SiCOH, He's is about 20% too high and CO₂'s a third of the measured one. So a deposited film may pass a gas far more easily than these cells do.", "known_errors": "These are of the barrier to permeation in r²SCAN+rVV10, with percentages of the values' mean size. A case's cells scatter by 0.42 eV (37%) on average, as a standard deviation, so a median of five is itself rough. In cells of 22 films, nearly all of light elements, eight k-points or single points in a second code (our DFT code) each moved it by under 0.01 eV (under 1%) on average. Relaxing at the final settings moved it by 0.02 eV (1%), mostly through one cell that fell by a fifth. In the learned potential, eight copies of the cell with one molecule lowered it by 0.04 eV (3%) on average, and by up to 0.12 eV, in the 20 that converged. A harder search from another seed gave the same value, to 0.03 eV, in 24 of 28 cells, a lower one in two, a higher one in one, and no path in one. ", "film_alone": {"atoms_in_a_cell": {"Ga": 15, "In": 15, "O": 60, "Zn": 15}, "density_g_per_cm3": 6.11, "median_gap_at_Γ_eV": {"r²SCAN+rVV10": 1.43, "rev-vdW-DF2": 0.98, "PBE0-D3(BJ)": 3.34, "r²SCAN": 1.48}}, "definitions": "A cell's path is the lowest that was found on which the gas can go on without end, in any one direction, through the periodic film. A window is a narrow place between two voids, and a top is a maximum of the energy along a path. The barrier to permeation is the highest top's energy minus the free gas's, and is negative where the whole path lies below that. The barrier to diffusion is that top's energy minus the cell's lowest site's, for a gas that has come to equilibrium among the sites. The gas has to stay whole, with no new covalent bond, though it may bind to a metal's ion, and H₂O, NH₃, HF and H₂ to any cation. Nothing here includes pinholes, cracks, grain boundaries, pores wider than a cell or transport after a reaction, any of which can carry far more in a real film. The potential searched the windows, dropping any hop in which the gas reacts, and it alone shows that a path joins up. DFT converged those of its tops that could be the highest, and their rivals, and then relaxed to both sides of the highest. A ring is a loop of the film's bonds at that top. The gas is followed in straight lines from the top to the minima on both sides, and may cross the smallest ring well before or after the top, which counts only if that ring is still whole. A larger ring is also named if one was found around the gas at the top. A top's lowest vibration is taken for the one along the path, and is left out. The gas's vibrations are harmonic, with the film held. One whose force constant is negative or under 0.05 eV/Å² is listed as soft, and is raised to that wherever it's used. The film's strain energy is that of its atoms as they stand, with the gas taken away, minus the relaxed film's. Two of the film's atoms count as bonded up to 0.33 Å beyond their covalent radii's sum, but not a metal to a metal, Si or Ge, nor two cations that only share an edge. A bond is listed as broken or made only if their distance also changes by more than 0.5 Å.", "cells_with_a_value": 5, "doubts": ["Some of these results are doubtful; see the notes after them."], "median_barrier_to_permeation_eV": {"r²SCAN+rVV10": 1.58, "rev-vdW-DF2": 1.75, "PBE0-D3(BJ)": 1.49, "r²SCAN": 1.63}, "methods_with_dispersion_agree_on_that": {"on_the_sign": true, "spread_eV": 0.26, "as_a_percent_of_r²SCAN+rVV10's": 16}, "median_barrier_to_diffusion_eV": {"r²SCAN+rVV10": 1.34, "rev-vdW-DF2": 1.58, "PBE0-D3(BJ)": 1.18, "r²SCAN": 1.32}, "r²SCAN+rVV10's_medians_with_the_gas's_zero-point_energy_eV": {"permeation": 1.65, "diffusion": 1.37}, "rough_permeability": {"about": "By transition-state theory at each cell's highest top alone: (kT/h) × (q_top/q_gas) × exp(−E/kT) × L²/(3V) ÷ RT. E is the barrier to permeation with no zero-point energy, L the path's repeat and V the cell's volume. q_top is the partition function of the gas's vibrations there, less the lowest, and q_gas the free ideal gas's in a unit volume, both from the bottoms of their wells. Every method takes r²SCAN+rVV10's vibrations. For a dilute gas, the flux through a film is this times the difference in pressure, divided by the thickness. It leaves out other paths and tops, tunnelling, the film's own motion and any change in the film on heating. It's therefore uncertain by a power of ten at best, and by many where the barrier is high, the film is cold or the cells differ.", "median_log10_of_mol_per_m_s_Pa": {"25 °C": {"r²SCAN+rVV10": -40.9, "rev-vdW-DF2": -43.6, "PBE0-D3(BJ)": -39.5, "r²SCAN": -41.9}, "200 °C": {"r²SCAN+rVV10": -30.8, "rev-vdW-DF2": -32.4, "PBE0-D3(BJ)": -29.9, "r²SCAN": -31.4}, "400 °C": {"r²SCAN+rVV10": -25.6, "rev-vdW-DF2": -26.8, "PBE0-D3(BJ)": -25.0, "r²SCAN": -26.1}}, "r²SCAN+rVV10's_in_each_cell": {"25 °C": [-37.7, -40.9, -39.3, -41.1, -43.6], "200 °C": [-28.7, -30.8, -29.7, -30.9, -32.4], "400 °C": [-24.2, -25.6, -24.9, -25.7, -26.8]}}, "by_cell": {"cell 1": {"search": "The potential tried 72 windows and relaxed 31 hops among 38 sites, in 10,796 force calls. The path repeats after 10.8 Å. DFT was run at 2 of its 4 tops, and at 0 of rival paths.", "highest_top": {"energy_above_the_free_gas_eV": {"r²SCAN+rVV10": 1.39, "rev-vdW-DF2": 1.47, "PBE0-D3(BJ)": 1.39, "r²SCAN": 1.45}, "r²SCAN+rVV10": {"it_is": "a converged saddle", "zero-point_energy_above_the_free_gas's_eV": 0.08, "gas's_wavenumbers_per_cm": [460, 790], "nearest_contacts_Å": "He···O 2.05, He···O 2.12, He···Ga 2.14, He···O 2.28, He···Zn 2.30, He···O 2.39", "gas's_Bader_charge": -0.05, "from_its_centre_to_the_untouched_film's_nearest_atom_Å": 1.67, "film's_largest_move_Å": "O 0.45", "film's_strain_energy_eV": 0.37, "film's_bonds_changed": "none", "film's_atoms_within_4_Å_of_that_centre": "O 0.35 -0.71 1.90; O -1.18 0.29 -1.74; Ga 0.66 0.50 -1.97; O 1.84 -0.65 -1.18; Zn 2.10 -0.45 0.81; O -1.02 1.99 0.83; Ga -0.78 0.74 2.15; O -1.31 -2.37 -0.52; Ga -1.98 1.83 -0.74; Ga -2.42 -1.00 -0.98; O 1.46 2.11 -1.37; O 2.34 1.29 1.67; Ga 0.06 -2.48 2.11; Zn 2.02 2.78 0.42; O -3.44 0.60 -0.55; O -2.51 0.22 2.68; O 3.03 -2.16 1.06; O 0.54 -3.76 0.88; O -1.45 2.96 -2.12; O 0.63 1.28 -3.69; O -0.07 1.35 3.76; Zn -0.50 -3.52 -1.83"}}, "barrier_to_diffusion_eV": {"r²SCAN+rVV10": 0.97, "rev-vdW-DF2": 0.96, "PBE0-D3(BJ)": 0.95, "r²SCAN": 0.97}, "the_step_across_that_top_in_r²SCAN+rVV10": {"gas's_move_Å": 3.9, "film's_largest_move_Å": 0.6, "smallest_ring_found_that_the_gas_passes_through": "Ga₃ZnO₄", "top_above_the_minima_on_its_two_sides,_at_the_relaxations'_settings_eV": [0.59, 0.73]}}, "cell 2": {"search": "The potential tried 74 windows and relaxed 56 hops among 42 sites, in 23,143 force calls. The path repeats after 10.8 Å. DFT was run at 2 of its 7 tops, and at 5 of rival paths.", "highest_top": {"energy_above_the_free_gas_eV": {"r²SCAN+rVV10": 1.58, "rev-vdW-DF2": 1.72, "PBE0-D3(BJ)": 1.52, "r²SCAN": 1.63}, "r²SCAN+rVV10": {"it_is": "a converged saddle", "zero-point_energy_above_the_free_gas's_eV": 0.08, "gas's_wavenumbers_per_cm": [520, 720], "nearest_contacts_Å": "He···O 2.07, He···O 2.17, He···Zn 2.22, He···O 2.26, He···In 2.32, He···In 2.36", "gas's_Bader_charge": -0.06, "from_its_centre_to_the_untouched_film's_nearest_atom_Å": 1.52, "film's_largest_move_Å": "O 0.65", "film's_strain_energy_eV": 0.52, "film's_bonds_changed": "none", "film's_atoms_within_4_Å_of_that_centre": "O -1.88 -0.71 -0.52; O 1.95 0.91 -0.27; Zn 1.07 1.12 1.58; O 0.80 -0.82 1.95; In 0.82 0.74 -2.04; In -1.08 -1.62 1.34; O -0.73 2.05 -1.03; Zn 2.27 -1.07 0.52; Ga -2.30 1.04 -0.90; O -2.07 -0.05 2.35; O 2.26 -1.68 -1.43; O -0.11 2.54 2.16; O -0.93 -3.22 -0.12; O -0.92 0.48 -3.30; In -1.96 -2.25 -1.88; Zn -1.14 3.36 0.62; O -2.90 2.23 0.49; O 2.12 -3.15 0.77; O 1.41 2.71 -2.55; O 1.50 -0.55 -3.65; O 2.71 1.89 2.22"}}, "barrier_to_diffusion_eV": {"r²SCAN+rVV10": 1.24, "rev-vdW-DF2": 1.3, "PBE0-D3(BJ)": 1.17, "r²SCAN": 1.23}, "the_step_across_that_top_in_r²SCAN+rVV10": {"gas's_move_Å": 3.4, "film's_largest_move_Å": 0.3, "smallest_ring_found_that_the_gas_passes_through": "GaIn₂ZnO₄", "top_above_the_minima_on_its_two_sides,_at_the_relaxations'_settings_eV": [0.65, 0.79]}}, "cell 3": {"search": "The potential tried 74 windows and relaxed 32 hops among 37 sites, in 17,949 force calls. The path repeats after 10.7 Å. DFT was run at 4 of its 5 tops, and at 3 of rival paths.", "highest_top": {"energy_above_the_free_gas_eV": {"r²SCAN+rVV10": 1.49, "rev-vdW-DF2": 1.75, "PBE0-D3(BJ)": 1.39, "r²SCAN": 1.54}, "r²SCAN+rVV10": {"it_is": "a converged saddle", "zero-point_energy_above_the_free_gas's_eV": 0.07, "gas's_wavenumbers_per_cm": [340, 750], "nearest_contacts_Å": "He···O 2.02, He···In 2.17, He···O 2.26, He···O 2.32, He···Ga 2.85, He···Zn 2.93", "gas's_Bader_charge": -0.04, "from_its_centre_to_the_untouched_film's_nearest_atom_Å": 1.22, "film's_largest_move_Å": "O 1.08", "film's_strain_energy_eV": 0.73, "part_of_that_which_stays_once_the_film_is_relaxed_without_the_gas_eV": 0.11, "film's_bonds_changed": {"made": {"Ga–O": 1}}, "film's_atoms_within_4_Å_of_that_centre": "O -1.71 -0.37 -1.01; In 2.15 -0.03 0.35; O 0.84 -0.53 2.03; O 1.35 1.82 -0.52; Ga -1.35 0.98 -2.31; Zn -2.89 -0.23 0.40; O 2.21 -1.29 -1.44; Ga -0.84 -0.81 2.72; O -1.76 2.35 -0.91; Ga -1.40 -1.88 -2.02; In -0.13 3.15 0.13; O -0.43 2.37 2.14; Zn 1.07 1.33 2.80; O -2.48 0.00 2.29; O -0.89 -0.62 -3.31; O -0.08 -3.05 -1.77; O 2.75 1.38 1.83; O -0.86 -2.60 2.31; O 1.42 -3.60 0.85"}}, "barrier_to_diffusion_eV": {"r²SCAN+rVV10": 1.43, "rev-vdW-DF2": 1.62, "PBE0-D3(BJ)": 1.32, "r²SCAN": 1.41}, "the_step_across_that_top_in_r²SCAN+rVV10": {"gas's_move_Å": 2.9, "film's_largest_move_Å": 0.1, "smallest_ring_found_that_the_gas_passes_through": "Ga₂In₂ZnO₅", "larger_ring_found_around_the_gas_at_the_top": "Ga₃In₂ZnO₆", "top_above_the_minima_on_its_two_sides,_at_the_relaxations'_settings_eV": [0.54, 0.85]}}, "cell 4": {"search": "The potential tried 77 windows and relaxed 56 hops among 34 sites, in 25,536 force calls. The path repeats after 10.7 Å. DFT was run at 2 of its 6 tops, and at 12 of rival paths.", "highest_top": {"energy_above_the_free_gas_eV": {"r²SCAN+rVV10": 1.59, "rev-vdW-DF2": 1.83, "PBE0-D3(BJ)": 1.49, "r²SCAN": 1.64}, "r²SCAN+rVV10": {"it_is": "a converged saddle", "zero-point_energy_above_the_free_gas's_eV": 0.08, "gas's_wavenumbers_per_cm": [400, 870], "nearest_contacts_Å": "He···Zn 1.85, He···In 1.98, He···O 2.16, He···O 2.31, He···O 2.47, He···O 2.55", "gas's_Bader_charge": -0.03, "from_its_centre_to_the_untouched_film's_nearest_atom_Å": 1.58, "film's_largest_move_Å": "Zn 0.31", "film's_strain_energy_eV": 0.48, "film's_bonds_changed": "none", "film's_atoms_within_4_Å_of_that_centre": "Zn -0.16 -0.02 -1.85; In 0.80 -0.62 1.71; O -1.44 1.24 -1.04; O -1.04 0.68 1.95; O 1.80 -0.03 -1.69; O 1.74 -1.84 0.28; Zn -2.42 0.58 0.67; O 1.64 1.27 1.66; O -1.42 -1.59 -1.84; Ga -0.63 2.88 -0.64; O -0.76 -2.09 2.12; Ga 2.94 -1.43 -1.12; O -3.32 -1.18 0.49; Zn 0.09 2.26 2.75; O 0.87 3.13 -1.65; Ga -3.18 -1.30 -1.38; O 0.02 0.27 -3.71; O -0.46 3.59 1.06"}}, "barrier_to_diffusion_eV": {"r²SCAN+rVV10": 1.34, "rev-vdW-DF2": 1.58, "PBE0-D3(BJ)": 1.18, "r²SCAN": 1.32}, "the_step_across_that_top_in_r²SCAN+rVV10": {"gas's_move_Å": 4.6, "film's_largest_move_Å": 0.5, "smallest_ring_found_that_the_gas_passes_through": "GaInZn₂O₄", "top_above_the_minima_on_its_two_sides,_at_the_relaxations'_settings_eV": [1.12, 0.89]}}, "cell 5": {"search": "The potential tried 74 windows and relaxed 65 hops among 41 sites, in 28,777 force calls. The path repeats after 11.2 Å. DFT was run at 3 of its 9 tops, and at 5 of rival paths.", "highest_top": {"energy_above_the_free_gas_eV": {"r²SCAN+rVV10": 1.74, "rev-vdW-DF2": 1.86, "PBE0-D3(BJ)": 1.73, "r²SCAN": 1.8}, "r²SCAN+rVV10": {"it_is": "a converged saddle", "zero-point_energy_above_the_free_gas's_eV": 0.08, "gas's_wavenumbers_per_cm": [460, 760], "nearest_contacts_Å": "He···O 2.07, He···Zn 2.12, He···O 2.13, He···Zn 2.27, He···O 2.30, He···Ga 2.43", "gas's_Bader_charge": -0.04, "from_its_centre_to_the_untouched_film's_nearest_atom_Å": 1.26, "film's_largest_move_Å": "Zn 1.74", "film's_strain_energy_eV": 0.83, "film's_bonds_changed": {"broken": {"Zn–O": 3}, "made": {"Zn–O": 4}}, "film's_atoms_within_4_Å_of_that_centre": "O -1.80 -0.99 -0.19; Zn 1.39 0.54 1.51; O 2.03 0.61 -0.24; Zn -1.77 0.32 1.38; O -0.20 0.28 -2.28; Ga 1.17 1.42 -1.59; O -0.02 -0.50 2.39; Ga -2.04 0.21 -1.59; O -2.40 1.52 -0.25; O 0.39 2.37 1.59; O 0.41 3.01 -1.08; O 2.28 -2.24 0.79; Zn 0.04 -2.43 2.31; In -1.63 -2.96 -0.47; In 0.28 -1.57 -3.32; In 3.59 -0.71 -0.51; O 2.63 -1.21 -2.38; Ga 1.36 3.51 0.48; In -1.62 3.28 -1.03; O -0.30 -3.70 0.89; O -2.42 1.79 2.62"}}, "barrier_to_diffusion_eV": {"r²SCAN+rVV10": 1.54, "rev-vdW-DF2": 1.6, "PBE0-D3(BJ)": 1.51, "r²SCAN": 1.54}, "the_step_across_that_top_in_r²SCAN+rVV10": {"gas's_move_Å": 3.3, "film's_largest_move_Å": 0.2, "smallest_ring_found_that_the_gas_passes_through": "Ga₂Zn₂O₄", "top_above_the_minima_on_its_two_sides,_at_the_relaxations'_settings_eV": [0.34, 1.09]}}}, "notes_on_the_results": {"doubts": ["At cell 5's highest top, the film's relaxation with the gas taken out failed, so that energy may include a settling of the film's own."]}, "run_times": ["r²SCAN+rVV10 relaxation and vibrations of the free gas, in VASP (1 atoms): 45 s on 16 vCPUs (AMD EPYC).", "single points in r²SCAN+rVV10, then rev-vdW-DF2, then r²SCAN, then PBE0-D3(BJ), in VASP, 16 runs (1 to 106 atoms): 185 to 14,260 s each on 16 vCPUs (AMD EPYC, Intel Xeon).", "r²SCAN+rVV10 relaxation of the film alone, in VASP, 10 runs (105 atoms): 602 to 3,823 s each on 16 vCPUs (AMD EPYC).", "the search for sites and paths with the learned potential PET-MAD-S 1.6, 5 runs (106 atoms): 1,759 to 4,551 s each on 16 vCPUs (AMD EPYC).", "r²SCAN+rVV10 relaxation of the gas at a site, in VASP, 16 runs (106 atoms): 357 to 1,717 s each on 16 vCPUs (AMD EPYC, Intel Xeon).", "r²SCAN+rVV10 search for the saddle at a top, in VASP, 38 runs (106 atoms): 744 to 9,199 s each on 16 vCPUs (AMD EPYC, Intel Xeon).", "r²SCAN+rVV10 relaxations from both sides of the highest top, in VASP, 5 runs (106 atoms): 3,553 to 8,781 s each on 16 vCPUs (AMD EPYC, Intel Xeon).", "single points in r²SCAN+rVV10, in VASP, 10 runs (105 atoms): 1,128 to 3,649 s each on 16 vCPUs (AMD EPYC, Intel Xeon).", "r²SCAN+rVV10 vibrations of the gas in the held film, in VASP, 10 runs (106 atoms): 811 to 1,929 s each on 16 vCPUs (AMD EPYC, Intel Xeon).", "a relaxation of the film alone, in VASP, with no result: 2,275 s on 16 vCPUs (AMD EPYC)."]}